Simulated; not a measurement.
{"formula": "La4O3Br4", "space_group": "Pmm2", "property": "band gap", "method": {"name": "HSE06, without phonons or spin–orbit coupling, but for the values that name the coupling", "program": "dft", "known_error": "In our tests on 150 semiconductors to which it gave 1 to 4 eV, HSE06 missed the measured gap by 0.3 eV on average, and was up to about 1 eV too narrow in ionic ones."}, "notes": ["Coordinates of k are in the reciprocal axes of the conventional cell."], "values": {"band_gap_eV": 1.22, "gap_type": "indirect", "valence_top_at": "zone-boundary point k = (0.5, 0, 0.5)", "conduction_bottom_at": "Γ", "least_direct_gap_eV": 1.64, "least_direct_gap_at": "zone-boundary point k = (0, 0.5, 0)", "band_gap_with_spin_orbit_eV": 1.22}, "structure": {"cell": {"a": 4.13, "b": 8.29, "c": 7.534}, "sites": [["La", "1a", 0, 0, 0], ["La", "1b", 0, 0.5, 0.0093], ["La", "2h", 0.5, 0.2457, 0.6776], ["O", "1c", 0.5, 0, 0.8408], ["O", "2g", 0, 0.2539, 0.8414], ["Br", "1a", 0, 0, 0.4781], ["Br", "1b", 0, 0.5, 0.4938], ["Br", "2h", 0.5, 0.2523, 0.198]], "relaxed_in": "r²SCAN", "starting_structure": "a calculated one from the Open Quantum Materials Database"}, "ground_state": {"method": "r²SCAN", "program": "dft", "energy_above_hull_meV_per_atom": 4, "band_gap_eV": 0.74, "magnetic_order": "none"}, "notes_on_the_results": {"notes": ["Spin–orbit coupling doesn't change the gap in r²SCAN on this structure, and so is taken not to change HSE06's."]}, "run_times": {"this_property": ["HSE06 single point with band energies (11 atoms, 72 k-points, bands at 7 k-points): 76 s on 16 vCPUs (Intel Xeon).", "r²SCAN+SOC single point with band energies (11 atoms, 60 k-points, with a search for the band edges over many further k-points): 54 s on 16 vCPUs (AMD EPYC).", "Together these used 35 vCPU-minutes.", "Of these, the runs added for a study of the band edges with spin–orbit coupling (methods run: r²SCAN+SOC) used 14 vCPU-minutes.", "A calculation may also rest on runs that weren't added for it."]}}